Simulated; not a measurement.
{"conductor": "Ni2Si (δ phase)", "space_group": "Pnma (62)", "shape": "a free-standing wire along [001]", "atoms_in_the_bare_cut's_repeat": "Ni14Si7", "nominal_diameter_nm_at_r²SCAN's_lattice": 0.64, "series": ["The wires of Ni2Si (δ phase) along [001]"], "about": "The ballistic conductance counts the channels that are open along the current, with the atoms at rest. It's the most that this perfect periodic structure could pass, with ideal contacts, and isn't a resistivity: a real line conducts far less once it's longer than a mean free path, and roughness can scatter its surface's states most.", "method": "Plane-wave PAW DFT in VASP, in r²SCAN, PBEsol and RPBE, at 450 eV, with the datasets Si and Ni, about 11 Å of vacuum and no dipole correction. The structure is r²SCAN's, and in PBEsol and RPBE it's scaled evenly to that method's own bulk volume, without being relaxed again. The self-consistent run, which gives the work function, has a Gaussian smearing of 0.06 eV, and k-points that span 60 Å or more. In its fixed potential we took the bands and their slopes at 27 k-points in r²SCAN, on a mesh that is 3 times as fine near the Fermi level. Our own script then continued each level linearly across its cell of that mesh, found the chemical potential at 300 K, and averaged the number of open channels over the electrons' energies. The bulk's values are calculated likewise, along the same direction. The nominal diameter and cross-section are those of a cylinder that holds the conductor's atoms at the bulk's mean volume for an atom. The excess energy is at 0 K, over as much of the bulk crystal as its atoms make. 1 fΩ m² is 10⁻¹⁵ Ω m², and one quantum is 77.5 µS.", "structure_found_by": "Of the round cuts of about this diameter through the crystal, we took the one that breaks the fewest bonds for its girth and keeps near the formula, by a count of bonds and not by DFT. It keeps r²SCAN's bulk lattice along its axis, in the shortest repeat. PBEsol relaxed all its atoms, both as cut and from a shaken start with no symmetry. The shaken one ended no lower, to within 7 meV, so r²SCAN then relaxed the other. Longer repeats and other packings weren't searched, so it needn't be the lowest form, and a real wire might reconstruct or break up. r²SCAN's relaxation has 0.1 eV of smearing, and k-points that span 80 Å or more. With those it also tried a start with parallel moments and one with mixed signs. No moment of 0.1 μB stayed that lowers the cell by 3 meV. r²SCAN's final run at that structure had no spin and a conductance along [001] of 0.383 per fΩ m². Another start ended in a different state, 2.4 meV lower, with a largest moment of 0.18 μB. We then relaxed the wire once more from that start, with k-points that span 150 Å and the final run's smearing, and with each stage taking the last one's density. On those k-points it ended 4 meV below the earlier structure, which wasn't relaxed again, and on the final run's it lay 4 meV below the first state. The results are all at this last structure, where the other methods start from its moments, and take a start from larger ones only if it ends over 3 meV lower. Another magnetic order may be lower still.", "tests": "Our sums gave free electrons' exact conductance within 1% in one, two and three dimensions, but they can miscount at a node or a small gap, usually upwards, unless the mesh there is very fine. Several metals' bulk conductances are within about 1% of those that a second code, our DFT code, gave by another method, and CoSi's and CuAl2's within 3%. A finer mesh moved most tested bulks' by at most about 1%. In six wires, of Cu, Ru, Mo, NiAl, CoSi and NbAs, a cutoff of 600 eV, 5 Å more vacuum or denser k-points in the self-consistent run moved r²SCAN's conductance by at most 1.3%, its excess energy by 0.2% and its work function by 0.09 eV (2%). Two other settings matter more. ", "lab_check": "The conductance hasn't been checked against measurements. The work functions missed our check, on 24 clean faces of ten elements, in films of 1.5 nm or more, against Derry, Kern and Worth's recommended values (as arXiv:1902.07811 quotes them). On average r²SCAN's were 0.28 eV (5.9%) off, PBEsol's 0.20 eV (4.2%) and RPBE's 0.41 eV (8.7%), mostly too low, where our mark was 5%. Their changes between faces were 38 to 43% off, against a mark of 35%, though about 89% had the right sign.", "doubts": ["Some of these results are doubtful; see the notes after them."], "results": {"r²SCAN": {"ballistic_conductance_along": {"[001]": {"in_quanta_of_2e2_over_h": 2.17, "per_area_of_the_cross_section_per_fOhm_m2": 0.527, "the_bulk's_per_fOhm_m2": 0.604, "over_the_bulk's": 0.873, "quanta_with_the_chemical_potential_shifted_by_eV": {"-0.2": 3.92, "-0.1": 2.74, "+0.1": 2.48, "+0.2": 2.83}, "percent_in_the_up_spin": 61, "conductivity_over_the_bulk's_if_all_states_had_one_lifetime": 0.687}}, "density_of_states_at_the_chemical_potential_per_eV_and_atom_of_the_conductor": 0.371, "the_bulk's_density_of_states": 0.499, "work_function_eV": 4.68, "excess_energy_eV_per_atom": 0.989, "excess_energy_per_nominal_surface_J_m2": 2.37, "moments_in_the_atoms'_spheres_muB": {"least": -0.21, "most": 0.16, "sum": 0.24}}, "PBEsol": {"lengths_scaled_by": 0.9987, "ballistic_conductance_along": {"[001]": {"in_quanta_of_2e2_over_h": 2.36, "per_area_of_the_cross_section_per_fOhm_m2": 0.573, "the_bulk's_per_fOhm_m2": 0.612, "over_the_bulk's": 0.937, "quanta_with_the_chemical_potential_shifted_by_eV": {"-0.2": 3.38, "-0.1": 2.82, "+0.1": 3.44, "+0.2": 2.67}, "conductivity_over_the_bulk's_if_all_states_had_one_lifetime": 0.601}}, "density_of_states_at_the_chemical_potential_per_eV_and_atom_of_the_conductor": 0.544, "the_bulk's_density_of_states": 0.523, "work_function_eV": 4.72, "excess_energy_eV_per_atom": 1.035, "excess_energy_per_nominal_surface_J_m2": 2.49, "moments_in_the_atoms'_spheres_muB": "none"}, "RPBE": {"lengths_scaled_by": 1.0194, "ballistic_conductance_along": {"[001]": {"in_quanta_of_2e2_over_h": 2.18, "per_area_of_the_cross_section_per_fOhm_m2": 0.51, "the_bulk's_per_fOhm_m2": 0.589, "over_the_bulk's": 0.865, "quanta_with_the_chemical_potential_shifted_by_eV": {"-0.2": 3.52, "-0.1": 3.15, "+0.1": 3.46, "+0.2": 2.74}, "conductivity_over_the_bulk's_if_all_states_had_one_lifetime": 0.539}}, "density_of_states_at_the_chemical_potential_per_eV_and_atom_of_the_conductor": 0.581, "the_bulk's_density_of_states": 0.561, "work_function_eV": 4.52, "excess_energy_eV_per_atom": 0.812, "excess_energy_per_nominal_surface_J_m2": 1.87, "moments_in_the_atoms'_spheres_muB": "none"}}, "agreement_on_the_conductance_per_area": {"[001]": {"range_across_methods_as_percent_of_their_mean": 12, "it_is": "below the bulk's in every method"}}, "inside_the_wire": {"about": "In r²SCAN. The shares of the conductance along [001] weigh each state by its projections on the atoms' spheres, which favour d orbitals.", "a_bond_joins_atoms_of_the_ideal_cut_within_A": 2.78, "percent_of_the_bulk's_bonds_lost": 36, "mean_change_in_a_bond's_length_percent": -2.6, "widest_distance_across_between_nuclei_A": 5.1, "percent_of_atoms_that_lost_a_bond": 86, "percent_of_the_conductance_on_those": 87}, "structure_in_r²SCAN": {"repeat_A": [[7.0085, 0.0, 0.0]], "currents'_directions": {"[001]": [1.0, 0.0, 0.0]}, "atoms_A": [["Ni", 5.391, 4.2, 7.04], ["Ni", 3.029, 4.2, 7.492], ["Si", 0.681, 4.2, 7.46], ["Ni", 1.538, 2.468, 6.337], ["Si", 4.193, 2.369, 8.424], ["Si", 2.77, 4.201, 5.213], ["Ni", 6.495, 2.333, 8.086], ["Ni", 4.051, 2.409, 6.166], ["Ni", 0.477, 4.2, 4.966], ["Si", 6.31, 2.451, 5.761], ["Ni", 1.538, 5.932, 6.337], ["Ni", 5.035, 4.199, 9.417], ["Si", 4.193, 6.031, 8.426], ["Ni", 1.925, 2.416, 8.713], ["Ni", 6.495, 6.067, 8.086], ["Ni", 4.051, 5.993, 6.168], ["Si", 6.31, 5.95, 5.761], ["Ni", 5.027, 4.202, 4.749], ["Ni", 1.925, 5.982, 8.714], ["Ni", 0.458, 4.198, 9.616], ["Si", 2.759, 4.199, 9.837]], "their_moments_muB": [-0.18, 0.07, 0.0, 0.04, 0.0, 0.0, 0.04, 0.0, 0.0, 0.0, 0.04, 0.0, 0.0, 0.16, 0.04, 0.0, 0.0, -0.21, 0.16, 0.06, 0.02]}, "notes_on_the_results": {"doubts": ["It has moments in r²SCAN, unlike the bulk in these runs. r²SCAN tends to overestimate a metal's moments, so they may be too large or spurious.", "The methods differ by over half on the largest moment, which is part of their spread.", "In r²SCAN two starts ended in different states of the spins, and this is the lowest that we found.", "In RPBE the conductance changes by over half within 0.1 eV of the chemical potential, so a small error in the levels would move it much."]}, "run_times": ["r²SCAN relaxation of a bulk crystal, in VASP, 2 runs (12 atoms): 238 to 908 s each on 16 vCPUs (AMD EPYC, Intel Xeon).", "r²SCAN bands of a bulk crystal, in VASP (12 atoms): 1,450 s on 32 vCPUs (AMD EPYC).", "PBEsol relaxation of a bulk crystal, in VASP, 2 runs (12 atoms): 142 to 375 s each on 16 vCPUs (AMD EPYC, Intel Xeon).", "PBEsol bands of a bulk crystal, in VASP (12 atoms): 444 s on 32 vCPUs (AMD EPYC).", "RPBE relaxation of a bulk crystal, in VASP, which ended unfinished (12 atoms): 739 s on 16 vCPUs (Intel Xeon).", "RPBE relaxation of a bulk crystal, in VASP (12 atoms): 558 s on 16 vCPUs (AMD EPYC).", "RPBE bands of a bulk crystal, in VASP (12 atoms): 867 s on 32 vCPUs (AMD EPYC).", "PBEsol relaxation of a wire, in VASP, 2 runs (21 atoms): 403 to 626 s each on 32 vCPUs (AMD EPYC).", "r²SCAN relaxation of a wire, in VASP (21 atoms): 403 s on 32 vCPUs (Intel Xeon).", "r²SCAN single point of a wire, in VASP, 5 runs (21 atoms): 472 to 1,647 s each on 32 vCPUs (AMD EPYC, Intel Xeon).", "r²SCAN bands of a wire, in VASP (21 atoms): 1,078 s on 32 vCPUs (AMD EPYC).", "r²SCAN single point of a bulk crystal, in VASP (12 atoms): 848 s on 16 vCPUs (AMD EPYC).", "PBEsol bands of a wire, in VASP, 2 runs (21 atoms): 467 to 1,046 s each on 32 vCPUs (AMD EPYC).", "PBEsol single point of a bulk crystal, in VASP (12 atoms): 349 s on 16 vCPUs (Intel Xeon).", "RPBE bands of a wire, in VASP, 2 runs (21 atoms): 808 to 1,034 s each on 32 vCPUs (AMD EPYC, Intel Xeon).", "RPBE single point of a bulk crystal, in VASP (12 atoms): 290 s on 16 vCPUs (Intel Xeon).", "r²SCAN relaxation and then bands of a wire, in VASP (21 atoms): 2,420 s on 32 vCPUs (AMD EPYC).", "PBEsol single point of a wire, in VASP (21 atoms): 489 s on 32 vCPUs (AMD EPYC).", "RPBE single point of a wire, in VASP (21 atoms): 326 s on 32 vCPUs (AMD EPYC)."]}